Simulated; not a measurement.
{"formula": "CuMg2InS4", "space_group": "I-42m", "property": "Bader charges", "method": {"name": "r²SCAN, with Bader's analysis of the density", "program": "our DFT code", "known_error": "In our tests on over 100 crystals, our DFT code's and VASP's mean charges of an element differed by 0.01 e in the median, and by about 0.3 e at most, in perchlorates, where our DFT code's match a calculation with all the electrons."}, "notes": ["A Bader charge is not an oxidation state: in a salt it's usually smaller, and in an alloy it also counts how the atoms share the space.", "Our own script averages the atoms' charges, and gives any maximum of the density on a bond between two like atoms of a non-metal or metalloid to those atoms.", "The remaining notes are on the crystal's structure and ground state.", "r²SCAN puts Cu's and Ag's filled d levels too high, so such a compound's gap is typically 0.6 to 1.1 eV too narrow, and can close."], "values": {"mean_charges_e": {"Cu": 0.53, "Mg": 1.67, "In": 1.33, "S": -1.3}, "mean_basin_volumes_Å3": {"Cu": 14.7, "Mg": 6.3, "In": 18.9, "S": 32.3}}, "structure": {"cell": {"a": 5.609, "c": 11.158}, "sites": [["Cu", "2a", 0, 0, 0], ["Mg", "4d", 0, 0.5, 0.25], ["In", "2b", 0, 0, 0.5], ["S", "8i", 0.2385, 0.2385, 0.1223]], "relaxed_in": "r²SCAN", "starting_structure": "a calculated one, made by putting other elements into a structure from the Materials Project or the Crystallography Open Database and relaxing it with the learned potential PET-OMat"}, "ground_state": {"method": "r²SCAN", "program": "our DFT code", "energy_above_hull_meV_per_atom": 28, "magnetic_order": "none"}, "run_times": {"this_property": ["Our DFT code, r²SCAN single point with Bader charges (8 atoms, 245 k-points): 10 s on 4 vCPUs (AMD EPYC)."]}}